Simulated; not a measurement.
{"formula": "Mg3ZnO4", "space_group": "Cmmm", "property": "lattice thermal conductivity", "of": {"temperature_K": 300}, "method": {"name": "the phonons' Boltzmann equation with three-phonon, four-phonon and isotope scattering, and wave-like tunnelling between branches, on forces from r²SCAN", "program": "The DFT code, phono3py 4.13 and FourPhonon 1.3, with our own scripts for the force constants", "known_error": "In our test of r²SCAN near 300 K on 44 crystals that are bonded in three dimensions, it lay typically 13% above single crystals' measured values and 50% above polycrystals', and one in ten was off by a factor of 2."}, "notes": ["Mg and Zn are ordered here on sites with like surroundings, over which a real sample may mix them at random. The conductivity is the ordered model's. Scattering by disorder is left out, so the disordered alloy's may be several times lower, above all where it mixes unlike masses.", "The conductivity is a mean over directions, for the perfect lattice as it is at 0 K, whether or not that survives to this temperature.", "The force constants were fitted to the forces in 140 randomly displaced supercells, with Born charges found by perturbation theory with r²SCAN.", "The strongest bonds set the cubic forces' share, which says little of a loosely held atom.", "The carriers' medians are weighted by the heat that each mode carries, and that of the free path needn't be the product of the other two. These medians follow whichever modes still carry the heat, so more scattering can raise them.", "Branches are counted from the lowest at each wavevector.", "The phonons' mesh has 1,530 wavevectors, and a listed mode's share of the heat is that of all its equivalent wavevectors together. The modes nearest Γ also stand for the longer waves that the mesh misses, so their shares, and those of the lowest frequencies, depend on the mesh.", "Tunnelling between branches is in the conductivity, and is left out of the shares of the heat and of the medians.", "The grains' walls are taken to scatter every phonon. The values by axis within one grain have the bulk crystal's tunnelling.", "An element's sites are numbered in the order in which the structure lists them.", "Wavevectors q are in the reciprocal axes of the conventional cell.", "The remaining notes are on the crystal's structure and ground state.", "The gap in r²SCAN is typically 20 to 30% too narrow, by our tests."], "values": {"conductivity_W_per_m_K": 19, "conductivity_by_axis_W_per_m_K": {"a": 19, "b": 17, "c": 22}, "isotopically_pure_conductivity_W_per_m_K": 20, "conductivity_in_100_nm_grains_W_per_m_K": 11, "conductivity_by_axis_within_one_100_nm_grain_W_per_m_K": {"a": 10, "b": 8.9, "c": 13}, "frequency_below_which_heat_is_carried_in_100_nm_grains_cm-1": {"50%": 242, "90%": 416}, "percent_of_heat_by_the_lowest_three_branches_in_100_nm_grains": 42, "lattice_thermal_diffusivity_mm2_per_s": 5.6, "isochoric_heat_capacity_MJ_per_m3_K": 3.38, "heat_carriers": {"median_free_path_nm": 67, "median_speed_km_per_s": 5.0, "median_lifetime_ps": 11, "percent_of_heat_capacity_that_carries_half_the_heat": 0.41}, "frequency_below_which_heat_is_carried_cm-1": {"50%": 88, "90%": 368}, "percent_of_heat_by_frequency_cm-1": {"0 to 50": 24, "50 to 100": 29, "100 to 150": 13, "150 to 200": 3, "200 to 250": 4, "250 to 300": 9, "300 to 350": 6, "350 to 400": 5, "400 to 450": 4, "over 450": 3}, "percent_of_heat_by_branch": {"1": 15, "2": 38, "3": 14, "4": 2, "5": 3, "6": 4, "7 to 24": 22}, "modes_that_carry_the_most_heat": [{"branch": 2, "at": "q = (1/9, 0, 0)", "equivalent_wavevectors": 2, "frequency_cm-1": 35, "speed_km_per_s": 5.6, "lifetime_ps": 290, "percent_of_heat": 5.6}, {"branch": 2, "at": "q = (0, 0, 1/17)", "equivalent_wavevectors": 2, "frequency_cm-1": 37, "speed_km_per_s": 5.6, "lifetime_ps": 260, "percent_of_heat": 5.4}, {"branch": 1, "at": "q = (0, 1/5, 0)", "equivalent_wavevectors": 2, "frequency_cm-1": 43, "speed_km_per_s": 5.3, "lifetime_ps": 180, "percent_of_heat": 4.5}, {"branch": 2, "at": "q = (0, 1/5, 0)", "equivalent_wavevectors": 2, "frequency_cm-1": 43, "speed_km_per_s": 5.3, "lifetime_ps": 180, "percent_of_heat": 4.3}, {"branch": 2, "at": "q = (1/9, 0, 1/17)", "equivalent_wavevectors": 4, "frequency_cm-1": 50, "speed_km_per_s": 5.4, "lifetime_ps": 120, "percent_of_heat": 4.2}, {"branch": 2, "at": "q = (1/9, 1/5, 1/17)", "equivalent_wavevectors": 8, "frequency_cm-1": 66, "speed_km_per_s": 5.2, "lifetime_ps": 66, "percent_of_heat": 4.0}, {"branch": 1, "at": "q = (1/9, 0, 1/17)", "equivalent_wavevectors": 4, "frequency_cm-1": 50, "speed_km_per_s": 5.3, "lifetime_ps": 110, "percent_of_heat": 3.5}, {"branch": 3, "at": "q = (0, 0, 1/17)", "equivalent_wavevectors": 2, "frequency_cm-1": 56, "speed_km_per_s": 8.4, "lifetime_ps": 42, "percent_of_heat": 2.0}], "heat_capacity_weighted_anharmonic_linewidth_percent_of_frequency": 1.5, "cubic_forces_at_classical_thermal_displacements_percent_of_harmonic": 14, "four_phonon_percent_of_heat_carrying_phonons_scattering": 10, "tunnelling_percent_of_conductivity": 4}, "structure": {"cell": {"a": 5.965, "b": 8.44, "c": 2.987}, "sites": [["Mg", "2a", 0, 0, 0], ["Mg", "4f", 0.25, 0.25, 0.5], ["Zn", "2b", 0.5, 0, 0], ["O", "4h", 0.2452, 0, 0.5], ["O", "4i", 0, 0.2473, 0]], "relaxed_in": "r²SCAN", "starting_structure": "a calculated one from the Alexandria database"}, "ground_state": {"method": "r²SCAN", "program": "dft", "energy_above_hull_meV_per_atom": 24, "magnetic_order": "none"}, "notes_on_the_results": {"notes": ["The conductivity would be 12% higher without four-phonon scattering, and 1% lower in the relaxation-time approximation.", "Our own correction for the longest sound waves, which phono3py's mesh samples poorly, gives 15% of the conductivity.", "Tunnelling isn't calculated again for the mean values without four-phonon scattering, with one isotope of each element and in grains, but is held at 0.73 W/(m K).", "By the fitted force constants, the lowest optical mode at Γ is 158 cm⁻¹, moving the atoms mostly along c, with 67% of its kinetic energy on Zn, 21% on Mg (11% on Mg2) and 12% on O; and the lowest mode of the waves that double the cell, at q = (1/2, 1/2, 0), is 118 cm⁻¹, moving the atoms mostly along c, with 92% of its kinetic energy on Zn.", "A separate calculation of its harmonic spectrum, by frozen waves, found no imaginary mode at its own wavevectors."]}, "run_times": {"this_property": ["Drawing of randomly displaced supercells: 2 s on 4 vCPUs (AMD EPYC).", "r²SCAN single point, 144 runs: from 6 s (24 atoms, 2×2×2 k-mesh) to 19 s (40 atoms, 12 k-points) on 4 vCPUs (AMD EPYC), summing to 25 min.", "r²SCAN DFPT permittivity and Born charges with their ground state (8 atoms, 120 k-points, further k-points of its own for the field's response): 13 s on 4 vCPUs (AMD EPYC).", "phono3py and FourPhonon, phonon Boltzmann transport with three-phonon scattering and randomly sampled four-phonon processes, after a fit of force constants to given forces (8 atoms, 1,530 three-phonon q-points): 4.2 min on 16 vCPUs (AMD EPYC).", "Together these used 2.8 vCPU-hours."]}}